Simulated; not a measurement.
{"formula": "CaI2", "space_group": "P-3m1", "property": "relaxed structure and ground state", "method": {"name": "RPBE", "program": "dft", "in_general": "The crystal is relaxed with density functional theory in a plane-wave PAW code, using RPBE, a GGA functional, with spin. DFT starts from a learned potential's guess (PET-MAD or PET-OMat) where that lies near the starting structure, and from the starting structure too where the guess goes far. A few collinear magnetic orders are tried wherever a moment survives, and the relaxation keeps the starting symmetry unless such an order lowers it. All this is at 0 K, for perfectly ordered crystals, without zero-point energy, spin–orbit coupling, a Hubbard U or long-range dispersion forces.", "caveats": ["Spin–orbit coupling, which is left out, may narrow this gap. In our tests on 207 iodides, pooled over methods from PBE and r²SCAN to hybrids and G₀W₀, it took 0.2 eV off the gap in the median, and up to 0.5."]}, "caution": "Some of these results are doubtful; see the notes after them.", "values": {"volume_Å3_per_atom": 54.15, "density_g_per_cm3": 3.0, "formation_energy_eV_per_atom": -1.643, "band_gap_eV": 4.13, "least_direct_gap_eV": 4.45, "magnetic_order": "none"}, "structure": {"cell": {"a": 4.658, "c": 8.647}, "sites": [["Ca", "1a", 0, 0, 0], ["I", "2d", "1/3", "2/3", 0.2038]], "relaxed_in": "RPBE", "starting_structure": "a calculated one from the Materials Project", "before_relaxation": {"space_group": "P-3m1", "cell": {"a": 4.529, "c": 7.21}, "sites": [["Ca", "1a", 0, 0, 0], ["I", "2d", "1/3", "2/3", 0.2443]]}}, "measured": ["Measured at an unlisted temperature: a = 4.480 Å and c = 6.960 Å (Wyckoff, Crystal Structures, volume 1, 1963; COD 9009097). The relaxed volume is 34.3% larger. Only the cell is compared, since that entry's coordinates are uncertain."], "notes_on_the_results": {"notes": ["Relaxed CaI₂: space group P-3m1, 3 atoms in the primitive cell, 54.15 Å³ per atom, 3.00 g/cm³", "Neighbours: Ca has 6 I at 3.22 Å [CaI₆ octahedron]. I has 3 Ca at 3.22 Å.", "The strongest bonds, judged by their lengths, form layers, and the shortest contact between those is I–I at 5.79 Å.", "Formation energy: −1.643 eV per atom, from fcc Ca (space group Fm-3m) and solid I₂ (space group Cmce).", "Magnetism: no moments survive from a start with parallel spins.", "Band gap (RPBE): 4.13 eV, indirect, from Γ to M. The least direct gap is 4.45 eV, at a point near k = (0, 0.31, 0.1). Spin–orbit coupling, which is left out, may narrow this gap. In our tests on 207 iodides, pooled over methods from PBE and r²SCAN to hybrids and G₀W₀, it took 0.2 eV off the gap in the median, and up to 0.5. Here k is in the reciprocal axes of the conventional cell."], "on_the_method": {"caveats": ["Its layers, chains or molecules are all but unbound in this functional, so its volume probably depends on where the relaxation stopped."]}}, "run_times": {"this_calculation": ["RPBE single point (3 atoms, 100 k-points, spin-polarised): 2 s on 4 vCPUs (AMD EPYC).", "RPBE relaxation, 3 runs (3 atoms): from 2 s (75 k-points, 2 steps) to 25 s (100 k-points, 15 steps) on 4 vCPUs, summing to 31 s.", "RPBE single point with band energies, 3 runs (3 atoms, 75 k-points): from 2 s (bands at 68 k-points) to 2 s (bands at 36 k-points) on 4 vCPUs, summing to 6 s.", "Together these used 2.6 vCPU-minutes."]}}